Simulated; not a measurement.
{"formula": "Mn3Ir", "space_group": "Pm-3m", "property": "phonon spectrum", "method": {"name": "harmonic phonons by finite displacements in r²SCAN", "program": "The DFT code for the forces and phonopy 4.13 for the interpolation, with our own scripts for the force constants and sums", "known_error": "In our tests on crystals that r²SCAN makes magnetic metals, the highest optical frequency at Γ, without any longitudinal shift, was typically 4% from the measured one and at worst 19% (12 crystals), but it gave a stable ferromagnet (hcp Co) a large imaginary mode in two programs."}, "notes": ["The force constants are from frozen waves at 6 distinct wavevectors, on a superlattice that is at least 7 Å across.", "Its magnetic state has less symmetry than its space group, as has any distortion that comes with it, which can split modes, and where it makes two kinds of one named point, the softer is listed.", "The electrons are smeared by 0.15 eV, which weakens any anomaly that comes from the Fermi surface.", "On a superlattice under 10 Å across the displacements may be off by 5% or more, since it has few of the long waves on which they rest.", "The sums over the modes are given whether or not the crystal survives to each temperature, and leave out anharmonicity, thermal expansion, the electrons' part and the spins' part.", "The forces are those of its calculated ferrimagnetic order at 0 K.", "The k-points can move a metal's low modes far: in our tests a denser mesh raised one by half in one metal, and made a large imaginary one real in another.", "An instability that the Fermi surface causes between the calculated wavevectors could be missed, as could a weak one to a uniform strain.", "The Debye temperature is that of a Debye spectrum with the same mean frequency, and can lie far from the usual one, which rests on the sound waves.", "The dispersion's lines are in the reciprocal axes of the conventional cell, and run from Γ up to the wave that doubles the primitive cell. A point with * is interpolated, which is least sure for the lowest branches, and can make a real mode imaginary. On a superlattice under 10 Å across, a low mode with * can be off by half or more, as one was in our test of HfVGe. The moments make some equivalent directions unlike. Each line is only one of those, and its indices don't say which.", "The values leave out spin–orbit coupling.", "The remaining notes are on the crystal's structure and ground state.", "r²SCAN can give a metal moments that are too large, or that the real one lacks, and can choose the wrong order.", "r²SCAN's large moments on Mn made several metals' volumes over 5% too large in our tests."], "caution": "The crystal's structure or ground state is in some doubt; see the notes after the results.", "structure": {"cell": {"a": 3.817}, "sites": [["Mn", "3c", 0, 0.5, 0.5], ["Ir", "1a", 0, 0, 0]], "relaxed_in": "r²SCAN", "starting_structure": "a calculated one from the Alexandria database"}, "values": {"has_imaginary_modes": false, "highest_frequency_cm-1": 303, "optical_frequencies_at_gamma_cm-1": [147, 174, 174, 189, 201, 201, 250, 275, 275], "frequencies_at_zone_boundary_cm-1": {"R": [77, 95, 95, 124, 124, 137, 149, 157, 249, 249, 271, 283], "M": [89, 107, 120, 156, 158, 207, 212, 216, 223, 232, 235, 255], "X": [99, 99, 110, 168, 168, 193, 195, 205, 205, 229, 273, 273]}, "dispersion_cm-1": {"(ζ, 0, 0)": {"ζ = 0": [0, 0, 0, 147, 174, 174, 189, 201, 201, 250, 275, 275], "ζ = 1/8*": [38, 38, 50, 149, 175, 175, 191, 203, 203, 249, 271, 271], "ζ = 1/4*": [70, 72, 93, 154, 175, 179, 196, 209, 209, 243, 260, 263], "ζ = 3/8*": [93, 97, 121, 158, 174, 191, 204, 215, 218, 236, 244, 250], "ζ = 1/2": [101, 107, 129, 159, 174, 206, 210, 213, 225, 231, 232, 242]}, "(ζ, ζ, 0)": {"ζ = 0": [0, 0, 0, 147, 174, 174, 189, 201, 201, 250, 275, 275], "ζ = 1/8*": [43, 52, 74, 151, 171, 179, 192, 201, 210, 247, 262, 275], "ζ = 1/4*": [78, 93, 116, 160, 163, 190, 193, 200, 232, 235, 236, 278], "ζ = 3/8*": [102, 117, 119, 146, 167, 178, 199, 206, 210, 221, 255, 293], "ζ = 1/2": [112, 112, 123, 136, 152, 190, 202, 202, 209, 209, 261, 303]}, "(ζ, ζ, ζ)": {"ζ = 0": [0, 0, 0, 147, 174, 174, 189, 201, 201, 250, 275, 275], "ζ = 1/8*": [54, 55, 88, 154, 169, 180, 189, 206, 209, 246, 261, 275], "ζ = 1/4*": [84, 92, 121, 154, 159, 174, 197, 211, 217, 237, 248, 276], "ζ = 3/8*": [86, 101, 107, 137, 145, 148, 166, 170, 244, 246, 266, 277], "ζ = 1/2": [77, 95, 95, 124, 124, 137, 149, 157, 249, 249, 271, 283]}}, "density_of_states": {"bin_width_cm-1": 20, "percent_of_modes": [0, 0, 1, 2, 8, 12, 2, 9, 14, 10, 11, 10, 11, 8, 1, 0]}, "mean_frequency_cm-1": 181, "mean_frequency_by_element_cm-1": {"Mn": 203, "Ir": 115}, "debye_temperature_of_the_mean_frequency_K": 347, "widest_gap_cm-1": 0, "zero_point_energy_meV_per_atom": 33.6, "vibrational_free_energy_meV_per_atom": {"50 K": 33, "100 K": 31, "200 K": 14, "298 K": -13, "600 K": -138, "1000 K": -364}, "vibrational_entropy_J_per_K_mol_atoms": {"50 K": 2.1, "100 K": 9.0, "200 K": 21.8, "298 K": 30.8, "600 K": 47.6, "1000 K": 60.2}, "isochoric_heat_capacity_J_per_K_mol_atoms": {"50 K": 5.5, "100 K": 14.7, "200 K": 21.5, "298 K": 23.3, "600 K": 24.5, "1000 K": 24.8}, "isochoric_specific_heat_at_298_K_J_per_g_K": 0.261, "mean_on_site_force_constant_N_per_m": {"Mn": 140, "Ir": 166}, "rms_displacement_along_one_axis_at_298_K_Å": {"Mn": 0.068, "Ir": 0.062}, "rms_displacement_along_one_axis_at_0_K_Å": {"Mn": 0.041, "Ir": 0.029}}, "ground_state": {"method": "r²SCAN", "program": "dft", "energy_above_hull_meV_per_atom": 0, "magnetic_order": "ferrimagnetic"}, "notes_on_the_results": {"notes": ["The zone's boundary is listed only where a wave doubles the cell. The softest mode there has 90% of its kinetic energy on Ir and 10% on Mn. Ir moves furthest.", "The spectrum has no gap wider than 6 cm⁻¹.", "The remaining notes are on the crystal's structure and ground state.", "A non-collinear magnetic order, of which none was calculated, is likely to be lower.", "In its magnetic order, a distortion strains the crystal by up to 2.3%, which is averaged out in the structure that is given."]}, "run_times": {"this_property": ["r²SCAN single point (4 atoms, 2,560 k-points, spin-polarised): 34 s on 4 vCPUs (AMD EPYC).", "r²SCAN single point, 15 runs (spin-polarised): from 54 s (4 atoms, 2,560 k-points) to 5.8 min (8 atoms, 1,280 k-points) on 16 vCPUs, summing to 37 min.", "phonopy, phonon spectrum and thermal properties from given force constants (4 atoms): 1 s on 4 vCPUs (AMD EPYC).", "phonopy, phonon density of states from given force constants (4 atoms): 1 s on 4 vCPUs (AMD EPYC).", "phonopy, phonon dispersion from given force constants (4 atoms): 1 s on 4 vCPUs (AMD EPYC).", "Together these used 9.8 vCPU-hours."]}}